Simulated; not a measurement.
{"formula": "Cr3CoNi12", "space_group": "P4/mmm", "property": "relaxed structure and formation energy", "method": {"name": "r²SCAN", "program": "dft", "known_error": "On magnetic metals in our tests, it missed measured formation enthalpies by 0.08 eV per atom and volumes by 2% on average. Its competing phases and elements may have used any of our builds. Put on one zero, their energies agreed within 0.13 meV per atom in nine of ten, but about one magnetic run in fifty ended in another state."}, "notes": ["A learned potential took the relaxation's first steps, and DFT finished it. No distortion of lower symmetry was looked for, except any that an order of spins or orbitals brings, so the crystal may be unstable against one.", "The hull is built from a list of measured and predicted phases of these elements, in the same method. Most of those were relaxed by a learned potential and then loosely by DFT, which in a few left the potential's cell as it was.", "In our tests the cohesive energies of 22 transition metals missed by 0.4 eV per atom on average, and a compound carries its elements' errors in proportion.", "The states at the Fermi level are averaged over about 0.1 eV.", "A label such as Cr1 counts that element's sites, in the structure's order.", "The formation energy is relative to antiferromagnetic bcc Cr, ferromagnetic fcc Co (lower in r²SCAN than its usual form) and ferromagnetic fcc Ni.", "Our list of phases has no other structure of this formula, so none was compared.", "r²SCAN puts the magnetic metals Cr, Fe and Co too low in energy beside many of their compounds, so one that has been made can seem unstable, most of all where that element is among its competing phases. In our tests, the formation energies of CoSb, Co₂P, Zr₂Co, HfCo₂, FeGe, FeSi and Cr₃Si lay about 0.1 to 0.2 eV per atom above measured ones, but those of Pt's alloys with Cr or Fe (CrPt₃, FePt, FePt₃ and Fe₃Pt) lay about as far below.", "r²SCAN can give a metal moments that are too large, or that the real one lacks, and can choose the wrong order."], "caution": "Some of these results are doubtful; see the notes after them.", "values": {"formation_energy_eV_per_atom": 0.028, "energy_above_hull_meV_per_atom": 32, "cohesive_energy_eV_per_atom": 4.41, "band_gap_eV": 0.0, "states_at_fermi_level_per_eV_per_atom": 1.29, "unenhanced_sommerfeld_coefficient_mJ_per_K2_per_mol_of_atoms": 3.04, "density_g_per_cm3": 8.73, "volume_Å3_per_atom": 10.93, "magnetic_order": "ferromagnetic", "kind_of_order_is_decided_in_this_method": false, "net_moment_μB_per_formula_unit": 13.75, "dimensions_of_bonding": 3, "is_polar": false, "nearest_neighbours_Å": {"Co–Ni": 2.46, "Ni–Ni": 2.46, "Cr–Ni": 2.48}, "neighbours": {"Cr1 and Cr2": "12 Ni at 2.48 to 2.53 Å [cuboctahedron]", "Co": "12 Ni (8 at 2.46 and 4 at 2.49 Å) [cuboctahedron]", "Ni1, Ni3 and Ni4": "4 Cr at 2.48 to 2.50 Å and 8 Ni at 2.49 to 2.51 Å [cuboctahedron]", "Ni2": "8 Ni at 2.46 Å and 4 Co at 2.49 Å [cuboctahedron]", "Ni5": "2 Co at 2.46 Å, 8 Ni (2 at 2.46, 4 at 2.49 and 2 at 2.51 Å) and 2 Cr at 2.53 Å [cuboctahedron]"}, "shortest_distances_of_other_pairs_Å": {"Cr–Cr": 3.52, "Co–Co": 3.52, "Cr–Co": 3.53}, "lowest_mixture_of_other_formulas": [{"formula": "CoNi8", "space_group": "I4/mmm", "share_of_atoms": 0.562, "formation_energy_eV_per_atom": -0.007, "structure_is_from": "Alexandria"}, {"formula": "Ni", "share_of_atoms": 0.25}, {"formula": "Cr", "share_of_atoms": 0.188}], "energy_above_that_mixture_meV_per_atom": 32}, "structure": {"cell": {"a": 3.52, "c": 14.105}, "sites": [["Cr", "1a", 0, 0, 0], ["Cr", "2g", 0, 0, 0.2494], ["Co", "1b", 0, 0, 0.5], ["Ni", "1c", 0.5, 0.5, 0], ["Ni", "1d", 0.5, 0.5, 0.5], ["Ni", "2h", 0.5, 0.5, 0.2519], ["Ni", "4i", 0, 0.5, 0.1257], ["Ni", "4i", 0, 0.5, 0.3784]], "relaxed_in": "r²SCAN", "before_relaxation": {"source": "a calculated one from the Alexandria database", "space_group": "P4/mmm", "cell": {"a": 3.541, "c": 14.189}, "sites": [["Cr", "1a", 0, 0, 0], ["Cr", "2g", 0, 0, 0.2511], ["Co", "1b", 0, 0, 0.5], ["Ni", "1c", 0.5, 0.5, 0], ["Ni", "1d", 0.5, 0.5, 0.5], ["Ni", "2h", 0.5, 0.5, 0.251], ["Ni", "4i", 0, 0.5, 0.1256], ["Ni", "4i", 0, 0.5, 0.3764]]}}, "notes_on_the_results": {"notes": ["The magnetic order is undecided, since the lowest states are too close to rank with confidence."]}, "run_times": {"relaxation_and_ground_state": ["The learned potential PET-OMat, first guess at the structure, which DFT may not use (16 atoms): 8 s on 4 vCPUs (Intel Xeon).", "r²SCAN single point, 8 runs (16 atoms): from 9 s (50 k-points, spin-polarised) to 45 s (256 k-points, spin-polarised, light settings) on 4 vCPUs (AMD EPYC), summing to 2.9 min.", "r²SCAN single point, 9 runs (spin-polarised): from 23 s (32 atoms, 128 k-points, light settings) to 68 s (16 atoms, 1,176 k-points) on 16 vCPUs, summing to 7.7 min.", "r²SCAN relaxation, 2 runs (16 atoms, 256 k-points, spin-polarised, 5 steps): 30 to 34 s each on 16 vCPUs (Intel Xeon).", "r²SCAN single point (32 atoms, 128 k-points, spin-polarised, light settings): 39 s on 16 vCPUs (AMD EPYC).", "r²SCAN single point with band energies (16 atoms, 1,176 k-points, bands at 141 k-points, spin-polarised): 1.7 min on 16 vCPUs (Intel Xeon).", "Together these used 3.2 vCPU-hours."]}}